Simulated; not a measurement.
{"formula": "GaAlSb2", "space_group": "P-4m2", "property": "point defect", "of": {"defect": "interstitial Al"}, "method": {"name": "r²SCAN+rVV10 supercell at one k-point, searched from several starting structures in PBEsol, corrected for its size, and set against HSE06's band edges, with the energies of the states that are stable or nearly so from a larger supercell of 96 atoms", "program": "VASP 6.6.1, with our DFT code for the band edges and the permittivity, and pydefect 0.10.1 for the correction", "known_error": "This sort of defect wasn't checked systematically, but donors' levels deeper than 0.1 eV were 0.4 eV from measured ones on average, and anion vacancies' 0.6 eV; formation energies were 0.5 eV off for Schottky and Frenkel pairs, nearly all in halides, and a like calculation of neutral oxygen vacancies was 0.8 eV off; those tests had no larger supercell."}, "notes": ["Charges from +3 to +1 were calculated, in a supercell of 48 atoms whose images lie 11.5 Å apart. There, at one mean-value k-point, away from Γ, VASP relaxed 21 defect structures with PBEsol, and then, with r²SCAN+rVV10, the best at each charge that the defect held. A relaxation stops, often at its first step in the second functional, once it is predicted to gain under 4 meV more in the first or 8 meV in the second, and that gain is counted. One that runs out of steps may have up to 50 meV left. The size correction (after Kumagai and Oba) uses a static permittivity of 13.6.", "The remaining notes are on the crystal's structure and ground state.", "Without spin–orbit coupling, a narrow gap in r²SCAN+rVV10 of a compound of Sb, Te, Hg or Tl can be too wide as well as too narrow.", "With spin–orbit coupling a gap in r²SCAN+rVV10 is usually too narrow, so it needn't be nearer the real one than the gap without."], "caution": "Some of these results are doubtful; see the notes after them.", "values": {"host_band_gap_eV": 1.1, "stable_charges": [1, 0], "further_charges_may_be_stable": true, "transition_levels": [{"charges": "+1/0", "above_valence_band_eV": 1.09, "below_conduction_band_eV": 0.01, "kind": "shallow donor"}], "formation_energy_with_fermi_level_at_valence_band_top_eV": {"+2": 1.89, "+1": 0.97, "0": 2.06}, "formation_energy_with_fermi_level_in_mid_gap_eV": 1.52, "growth_for_these_energies": {"favours_the_defect": "most", "chemical_potentials_from_elements_at_0_K_eV": {"Al": -0.06}, "in_equilibrium_with": ["elemental Ga", "solid AlSb from the Materials Project"]}, "opposite_growth": {"chemical_potentials_from_elements_at_0_K_eV": {"Al": -0.47}, "in_equilibrium_with": ["elemental Sb", "solid GaSb from the Materials Project"], "adds_to_formation_energy_eV": 0.41}}, "structure": {"cell": {"a": 4.338, "c": 6.129}, "sites": [["Ga", "1a", 0, 0, 0], ["Al", "1c", 0.5, 0.5, 0.5], ["Sb", "2g", 0, 0.5, 0.2487]], "relaxed_in": "r²SCAN+rVV10", "starting_structure": "an ordered model of a disordered alloy, made by putting other elements into a structure from the Materials Project or the Crystallography Open Database and relaxing it with the learned potential PET-OMat"}, "ground_state": {"method": "r²SCAN+rVV10", "program": "our DFT code", "energy_above_hull_meV_per_atom": 4, "magnetic_order": "none"}, "notes_on_the_results": {"notes": ["Aligned by the mean electrostatic potential, HSE06's valence-band top lies 0.17 eV below r²SCAN+rVV10's, and its conduction-band bottom 0.20 eV above r²SCAN+rVV10's, whose gap is 0.73 eV with the supercell's settings. These values leave out spin–orbit coupling, which narrows the ground state's gap by 0.21 eV. Unless it is said below, a deep level stays put while those edges move, so its depth changes by that edge's shift.", "With r²SCAN+rVV10, VASP also relaxed the states that are stable or nearly so in a larger supercell, of 96 atoms whose images lie 15.0 Å apart, and corrected them likewise. That changed their energies by +0.02 eV at +1. The results include those changes, while the structures and any other state's energy are the first cell's. Counting from the valence-band top, the first cell alone gave (+1/0) shallow, about 0.01 eV from the conduction-band bottom by a hydrogen-like model.", "The level (+1/0) is shallow: no supercell had that charge, and a hydrogen-like model with a calculated band mass of 0.14 free-electron masses binds it by roughly 0.01 eV.", "At a charge of +1, it has 4 Sb at 2.65 to 2.73 Å and 1 Ga at 2.76 Å, and one Ga atom has moved 2.7 Å away from it.", "These energies put the crystal 4 meV per atom above its competing phases of other formulas, which is within the functional's error, so it is taken as level with them, which narrows the chemical potentials' range or fixes them. From its element at 0 K, whatever else that would form, it costs 0.06 eV less.", "No run was made at a charge of 0, so a deeper state there isn't ruled out. No run was made at a negative charge, since the search stops where PBEsol shows no level of the defect's own for more electrons, so such a state isn't ruled out. At charges of +3 and +1, seven of the structures began with this Al exchanged with a nearby Ga. Low-lying results were relaxed at neighbouring charges too. The promising ones were relaxed with r²SCAN+rVV10 too, and were to count only where they lay over 0.05 eV below the best other structure. In VASP's runs with r²SCAN+rVV10, in the first supercell, those led to a lower structure than the rest of the search did, by 0.65 eV at +1. At +1 this Al has taken the place of one Ga, and lies 0.09 Å from that site. So the defect is there really Al on Ga's site, with an interstitial Ga 2.76 Å away. At +1 that Ga has 3 Al at 2.76 to 2.79 Å, 1 Ga at 2.78 Å and 6 Sb at 3.06 to 3.14 Å. No barrier between the forms was calculated, so a higher one may persist, with other levels. With a shallow or a trapped carrier, the defect keeps the form that it has at the charge which binds that carrier. The distortions that might trap a carrier at +1 were sought only on the Al and the atoms nearest it, which needn't include the displaced Ga. Once this Al has the site of one Ga, and that atom lies about 4.8 Å away or more, the two are taken as separate defects, and aren't counted here. Those may together cost less.", "With the Fermi level at the valence-band top, the formation energy is 2.50 eV at a charge of +3. By these runs that charge is never stable, and in a larger cell the defect may not keep it.", "At a charge of +2, where it isn't stable, the last carriers may be the band's own, which only so small a cell holds near the defect. Only its likeliest places were calculated, so a lower one may have been missed. Only the nearest neighbours are listed, so longer bonds may be left out.", "Another form of this crystal is 1 meV per atom lower, so this one may be unstable to a distortion that this supercell can't hold."]}, "run_times": {"this_property": ["Our DFT code, r²SCAN single point, 2 runs (4 atoms): 5 s (72 k-points) and 13 s (360 k-points) on 4 vCPUs.", "Our DFT code, r²SCAN single point with band energies, 5 runs (4 atoms, 245 k-points): from 7 s (bands at 7 k-points) to 17 s (bands at 100 k-points) on 4 vCPUs, summing to 53 s.", "Our DFT code, HSE06 single point with band energies (4 atoms, 108 k-points, bands at 2 k-points): 31 s on 16 vCPUs (Intel Xeon).", "Our DFT code, r²SCAN DFPT Γ-point phonons, permittivity and Born charges with their ground state (4 atoms, 245 k-points, 1,568-point k-mesh for the density and further k-points of its own for the field's response): 66 s on 16 vCPUs (Intel Xeon).", "pydefect, finite-size charge corrections, 26 runs: 2 to 4 s each on 4 vCPUs, summing to 66 s.", "Its runs, timed or not, include those on the perfect crystal, and any on an element, but not those behind its hull of competing phases."]}}